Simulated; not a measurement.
{"material": "P6₃/mmc Ti₂AlN(10-10) on Fdd2 Y₃Ge₅(010)", "family": "joints between two conductors", "design": {"substrate": "Y3Ge5", "film": "Ti2AlN", "fit": 1}, "method": "One abrupt interface between two stoichiometric slabs in vacuum, at 0 K, with the film strained to the substrate. Indices are on the axes of each space group's standard setting. Each crystal was relaxed beforehand in r²SCAN+rVV10 in VASP. The learned potential PET-MAD ranked its faces and endings, and with D3 chose the arrangement, and but for magnetic metals and some other magnets set the film's thinning and inner displacements and each slab's far face, which DFT holds as they are. r²SCAN+rVV10 in our DFT code (PAW, 480 eV, dipole correction) relaxed up to 6 Å on each side of the interface, and the same atoms of each slab alone, for up to three pairs of endings. The values are those of the pair with the highest work of separation less the cost of its two cuts, which is the potential's less what the bare slabs gain in DFT.", "check_against_measurements": {"summary": "The works were compared with published values for 30 pairs. The 6 pairs of solid elements, whose values rest on estimated surface energies, were 0.27 J/m² off (root mean square), but the 24 of a metal on a carbide, nitride or boride, mostly measured as liquid drops and then raised by 28% (the median by which the solid metals' calculated surface energies exceed their liquids' measured surface tensions), were 1.3 J/m² too high on average, and their differences hardly beat predicting none (1.15 against 1.26 J/m²). The work functions of 41 faces, nearly all of elements, were 0.31 eV off, and 0.11 eV too low on average. Works between other compounds, and the distance, are unchecked. About a fifth of the library was added after this comparison: most of its magnets, ordered alloys and semimetals, every crystal of over 24 atoms, and those with Pr, Nd or a noble gas.", "properties": {"work of separation": {"bar": "missed, with an error in a change of 1.18 J/m², against a bar of 0.45 and 1.44 for predicting no change", "least_change_taken_as_resolved": "1.45 J/m²"}, "contact potential": {"bar": "missed, with an error in a change of 0.41 eV, against a bar of 0.30 and 0.82 for predicting no change", "least_change_taken_as_resolved": "0.45 eV"}}}, "warnings": ["Nothing tests whether the two crystals would react, or whether this interface could be grown. Other faces, endings or oxygen contents can give very different values."], "caution": "Some of these results are doubtful; see the notes after them.", "substrate": {"formula": "Y3Ge5", "space_group": "Fdd2", "lattice_lengths_A": [5.744, 17.311, 13.691], "face": "(010)", "cells_in_the_ending": 1, "outer_planes_before_relaxing": "YGe, Ge at 1.1 Å, YGe at 1.5 Å, YGe at 2.9 Å", "bare_work_function_eV": 4.02}, "film": {"formula": "Ti2AlN", "space_group": "P6_3/mmc", "lattice_lengths_A": [2.975, 2.975, 13.605], "face": "(10-10)", "cells_in_the_ending": 1, "outer_planes_before_relaxing": "Al, Ti₂ at 0.9 Å, N₂ at 1.7 Å, Ti₂Al at 2.6 Å", "note": "The lattice lengths are the unstrained crystal's, and the bare levels the strained film's.", "bare_work_function_eV": 4.07}, "fit": "2 cells of Ti₂AlN(10-10) on 2 of Y₃Ge₅(010), with [1-210] along [100], in 78.6 Å² and 128 atoms; the film is strained by +0.6% and −3.5% in the plane and +0.6% along its normal", "values": {"work_of_separation_J_per_m2": 1.51, "shortest_distance_across_A": 2.45, "contact_potential_eV": 0.05}, "standard_errors": {}, "definitions": {"work_of_separation_J_per_m2": "The energy to part the interface into two relaxed slabs, with the film still strained.", "shortest_distance_across_A": "The shortest distance between an atom of the substrate and one of the film.", "contact_potential_eV": "The film's work function less the substrate's, on the bare faces that join."}, "search": ["the learned potential PET-MAD, with D3's dispersion, relaxed 32 placings of 2 pairs of endings, and has a work of separation of 1.89 J/m² for this one", "Y₃Ge₅ ends, before relaxing and in one cell of its face, in YGe, Ge at 1.1 Å, YGe at 1.5 Å, YGe at 2.9 Å", "Ti₂AlN ends, before relaxing and in one cell of its face, in Al, Ti₂ at 0.9 Å, N₂ at 1.7 Å, Ti₂Al at 2.6 Å"], "other_endings": ["in the same DFT with Y₃Ge₅ ending in Ge, YGe at 0.4 Å, YGe at 1.7 Å, Ge at 2.1 Å, which ranks 0.12 J/m² behind: contact potential +0.12 eV and work of separation 1.41 J/m² (its joined cell's furthest atom, of Ge, moved 2.24 Å; less sure, for a rearranged joined cell)"], "bonding": "shortest distance across 2.45 Å (Al–Ge, the film's atom first); contacts within 1.17 times their covalent radii and 0.7 Å of both atoms' shortest: Al–Ge 3.8 per nm² at 2.45–2.72 Å, Ti–Ge 12.7 per nm² at 2.63–3.03 Å, Al–Y 1.3 per nm² at 2.67 Å, Ti–Y 1.3 per nm² at 3.50 Å", "structure": {"cell_A": [[5.744, 0.0, 0.0], [0.0, 13.691, 0.0], [0.0, 0.0, 40.32]], "symbols": "Ge Y Ge Ge Y Ge Y Ge Ge Y Ge Ge Y Ge Y Ge Ge Y Ge Ge Y Ge Y Ge Ge Y Ge Ge Y Ge Y Ge Ge Y Ge Ge Y Ge Y Ge Ge Y Ge Ge Y Ge Y Ge Al Ti Ti N N Ti Ti Al Ti Ti Al N N Ti Ti Al Ti Ti Al N N Ti Ti Al Ti Ti Al N N Ti Ti Al Ti Ti Al N N Ti Ti Al Al Ti Ti N N Ti Ti Al Ti Ti Al N N Ti Ti Al Ti Ti Al N N Ti Ti Al Ti Ti Al N N Ti Ti Al Ti Ti Al N N Ti Ti Al", "substrate_atoms": 48, "positions_from_the_learned_potential_A": [[0.19, 5.75, 7.16], [0.03, 0.1, 7.45], [2.79, 1.3, 7.29], [4.24, 4.59, 8.57], [1.49, 3.54, 8.74], [4.55, 2.19, 9.0], [0.02, 6.86, 10.21], [2.91, 6.04, 10.22], [1.07, 2.11, 11.26], [4.23, 3.51, 11.64], [1.43, 4.59, 11.68], [2.87, 1.18, 13.0], [5.67, 0.1, 13.07], [5.4, 5.55, 13.39], [1.4, 3.39, 14.46], [4.31, 2.43, 14.58], [3.02, 5.62, 15.59], [3.07, 0.08, 16.05], [0.4, 1.39, 16.58], [1.36, 4.39, 17.24], [4.16, 3.48, 17.3], [2.25, 1.73, 18.76], [2.78, 6.93, 18.28], [5.51, 5.73, 18.49], [3.07, 12.6, 7.16], [2.9, 6.94, 7.45], [5.66, 8.15, 7.29], [1.37, 11.43, 8.57], [4.36, 10.39, 8.74], [1.68, 9.03, 9.0], [2.9, 0.01, 10.21], [0.04, 12.89, 10.22], [3.94, 8.95, 11.26], [1.36, 10.36, 11.64], [4.3, 11.43, 11.68], [5.74, 8.03, 13.0], [2.79, 6.95, 13.07], [2.53, 12.39, 13.39], [4.4, 10.41, 14.55], [1.43, 9.53, 14.47], [0.23, 12.61, 16.01], [0.05, 7.01, 15.84], [2.99, 8.16, 15.8], [4.42, 11.47, 17.65], [1.69, 10.37, 17.29], [5.55, 8.5, 18.36], [5.5, 0.08, 19.29], [2.76, 0.11, 20.74], [5.69, 0.18, 33.16], [4.25, 2.45, 32.39], [4.25, 11.61, 32.4], [5.69, 10.4, 31.74], [5.69, 3.66, 31.74], [4.25, 4.76, 30.82], [4.25, 9.3, 30.81], [4.25, 0.19, 30.75], [2.81, 2.44, 29.93], [2.81, 11.62, 29.94], [2.82, 7.03, 29.92], [4.25, 10.44, 29.09], [4.25, 3.63, 29.09], [5.69, 4.79, 28.21], [5.69, 9.27, 28.21], [5.69, 0.19, 28.23], [4.25, 2.44, 27.38], [4.25, 11.63, 27.38], [4.25, 7.03, 27.36], [5.69, 10.46, 26.51], [5.69, 3.61, 26.51], [4.26, 4.77, 25.59], [4.25, 9.3, 25.6], [4.26, 0.19, 25.7], [2.82, 2.43, 24.79], [2.81, 11.63, 24.79], [2.84, 7.03, 25.08], [4.25, 10.52, 23.87], [4.26, 3.55, 23.86], [5.71, 4.7, 22.96], [5.67, 9.35, 23.02], [5.67, 0.17, 23.12], [4.23, 2.36, 22.12], [4.21, 11.66, 22.1], [4.34, 7.01, 22.88], [2.79, 10.5, 21.26], [2.82, 3.54, 21.3], [4.26, 4.65, 20.54], [4.23, 9.44, 20.39], [2.78, 6.96, 20.97], [2.81, 0.18, 33.16], [1.38, 2.45, 32.39], [1.38, 11.61, 32.4], [2.82, 10.4, 31.74], [2.81, 3.66, 31.74], [1.38, 4.76, 30.82], [1.38, 9.3, 30.81], [1.38, 0.19, 30.75], [5.69, 2.44, 29.93], [5.69, 11.62, 29.94], [5.69, 7.03, 29.92], [1.38, 10.44, 29.09], [1.38, 3.63, 29.09], [2.81, 4.79, 28.21], [2.81, 9.27, 28.21], [2.81, 0.19, 28.23], [1.38, 2.44, 27.38], [1.38, 11.63, 27.38], [1.38, 7.03, 27.36], [2.81, 10.46, 26.51], [2.81, 3.61, 26.51], [1.38, 4.78, 25.59], [1.38, 9.28, 25.59], [1.37, 0.19, 25.7], [5.69, 2.41, 24.77], [5.68, 11.65, 24.78], [5.67, 7.03, 25.12], [1.37, 10.52, 23.87], [1.38, 3.53, 23.85], [2.81, 4.75, 23.01], [2.82, 9.3, 23.03], [2.8, 0.19, 23.3], [1.4, 2.35, 22.08], [1.38, 11.67, 22.1], [1.32, 7.06, 22.99], [5.67, 10.57, 21.24], [5.69, 3.44, 21.21], [1.41, 4.31, 20.1], [1.36, 9.34, 20.54], [0.04, 6.99, 20.64]], "relaxed_positions_A": [[0.19, 5.75, 7.16], [0.03, 0.1, 7.45], [2.79, 1.3, 7.29], [4.24, 4.59, 8.57], [1.49, 3.54, 8.74], [4.55, 2.19, 9.0], [0.02, 6.86, 10.21], [2.91, 6.04, 10.22], [1.07, 2.11, 11.26], [4.23, 3.51, 11.64], [1.43, 4.59, 11.68], [2.87, 1.18, 13.0], [5.67, 0.1, 13.07], [5.4, 5.55, 13.39], [1.43, 3.4, 14.46], [4.32, 2.43, 14.6], [3.02, 5.66, 15.59], [3.05, 0.06, 16.06], [0.35, 1.37, 16.44], [1.39, 4.39, 17.25], [4.15, 3.48, 17.29], [2.37, 1.71, 18.91], [2.8, 6.96, 18.27], [5.5, 5.68, 18.48], [3.07, 12.6, 7.16], [2.9, 6.94, 7.45], [5.66, 8.15, 7.29], [1.37, 11.43, 8.57], [4.36, 10.39, 8.74], [1.68, 9.03, 9.0], [2.9, 0.01, 10.21], [0.04, 12.89, 10.22], [3.94, 8.95, 11.26], [1.36, 10.36, 11.64], [4.3, 11.43, 11.68], [5.74, 8.03, 13.0], [2.79, 6.95, 13.07], [2.53, 12.39, 13.39], [4.4, 10.41, 14.53], [1.41, 9.54, 14.49], [0.25, 12.59, 15.97], [0.06, 7.02, 15.86], [3.01, 8.21, 15.8], [4.44, 11.5, 17.66], [1.68, 10.41, 17.35], [5.54, 8.5, 18.41], [5.4, 0.19, 19.23], [2.73, 0.05, 20.82], [5.67, 0.17, 33.2], [4.24, 2.43, 32.43], [4.24, 11.59, 32.44], [5.67, 10.39, 31.78], [5.67, 3.64, 31.78], [4.24, 4.74, 30.85], [4.24, 9.29, 30.85], [4.23, 0.17, 30.78], [2.8, 2.42, 29.97], [2.8, 11.61, 29.97], [2.8, 7.02, 29.96], [4.23, 10.42, 29.13], [4.23, 3.61, 29.13], [5.67, 4.78, 28.25], [5.67, 9.25, 28.25], [5.67, 0.17, 28.27], [4.24, 2.42, 27.42], [4.23, 11.61, 27.42], [4.23, 7.02, 27.39], [5.67, 10.44, 26.55], [5.67, 3.59, 26.55], [4.24, 4.75, 25.65], [4.23, 9.28, 25.67], [4.25, 0.17, 25.76], [2.8, 2.41, 24.84], [2.79, 11.62, 24.83], [2.83, 7.01, 25.05], [4.22, 10.5, 23.93], [4.24, 3.53, 23.91], [5.69, 4.68, 23.03], [5.66, 9.31, 23.11], [5.65, 0.14, 23.15], [4.21, 2.32, 22.19], [4.19, 11.62, 22.14], [4.32, 7.0, 22.81], [2.78, 10.44, 21.31], [2.81, 3.49, 21.36], [4.25, 4.57, 20.53], [4.22, 9.29, 20.54], [2.71, 6.82, 20.94], [2.8, 0.17, 33.2], [1.37, 2.43, 32.43], [1.36, 11.59, 32.44], [2.8, 10.39, 31.78], [2.8, 3.64, 31.78], [1.36, 4.74, 30.85], [1.36, 9.29, 30.85], [1.36, 0.17, 30.78], [5.67, 2.42, 29.97], [5.67, 11.61, 29.97], [5.67, 7.02, 29.96], [1.36, 10.42, 29.13], [1.36, 3.61, 29.13], [2.8, 4.78, 28.25], [2.8, 9.25, 28.25], [2.8, 0.17, 28.27], [1.36, 2.42, 27.42], [1.36, 11.61, 27.42], [1.36, 7.02, 27.39], [2.8, 10.44, 26.55], [2.8, 3.59, 26.55], [1.36, 4.76, 25.64], [1.36, 9.26, 25.65], [1.35, 0.17, 25.76], [5.67, 2.38, 24.82], [5.67, 11.64, 24.82], [5.64, 7.01, 25.09], [1.36, 10.5, 23.92], [1.37, 3.52, 23.91], [2.8, 4.73, 23.06], [2.8, 9.26, 23.11], [2.79, 0.16, 23.36], [1.4, 2.31, 22.16], [1.37, 11.63, 22.14], [1.28, 7.04, 22.94], [5.65, 10.49, 21.32], [5.68, 3.38, 21.27], [1.41, 4.23, 20.13], [1.34, 9.26, 20.63], [0.03, 6.9, 20.59]], "largest_force_eV_per_A": 0.065}, "notes_on_the_results": {"warnings": ["The joined cell has rearranged, moving an atom of Ge in Y₃Ge₅ by 2.2 Å and an atom of Al in Ti₂AlN by 1.3 Å, and another search could end elsewhere.", "Alone, the slab of Y₃Ge₅ has rearranged, moving an atom of Ge by 1.7 Å, much as in the joined cell. Its bare levels are that slab's, and the work is measured against it.", "In the joined cell, through much of the slab of Y₃Ge₅, some distances between neighbours have changed by about 0.5 Å beyond any strain, so it may no longer have the structure that is named."]}, "run_times": ["structure search with the learned potential PET-MAD and D3 (128 atoms): 207 s on 16 vCPUs (AMD EPYC).", "r²SCAN+rVV10 relaxation of a slab in our DFT code, 5 runs (48 to 128 atoms): 84 to 643 s each on 16 vCPUs (AMD EPYC, Intel Xeon).", "r²SCAN+rVV10 single point of a slab in our DFT code, 5 runs (48 to 128 atoms): 27 to 349 s each on 16 vCPUs (AMD EPYC, Intel Xeon)."]}